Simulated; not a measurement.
{"formula": "CeY2Pb7", "space_group": "Cmmm", "property": "orbital make-up of the electronic states", "method": {"name": "r²SCAN, with Löwdin's projections of the states", "program": "our DFT code", "known_error": "In our tests on 61 crystals, our DFT code and VASP agreed within 0.05 eV on a centre and 1 point on a share nine times in ten, but another choice of orbitals often changes a share by 10 to 60% of itself, and typically moves a centre by 0.1 eV, or by 0.3 for an early metal's d and 0.7 for a metal's p."}, "notes": ["Our DFT code projects the states on free atoms' orbitals, made orthogonal by Löwdin's method, and our own script averages over energy, so counts and shares are approximate.", "A shell's centre is the mean energy of the middle 80% of its filled states, over all its element's atoms, and its marks are the means around their 10% and 90% points. Its count includes its share of the bonds, so a formally empty shell has one too.", "Energies are from the Fermi level, and states are counted down to −12 eV, or −17 for Ce 5d, Y 4d, Pb 6s and Pb 6p. A shell may have gaps between its marks, so its centre is a mean and needn't be a level. Weight in a distant band can pull a mark far out, and the centre too.", "Densities of states are of both spins, and are converged to about 5%, except beside narrow peaks and in dips. Those at the Fermi level are averaged over about 0.1 eV, so beside a steep edge they take in its tail.", "The rest of the states lies in shells that aren't named, such as most elements' outer s, or in no orbital, as between the atoms. Most metals' empty p shells aren't projected on, so their neighbours' counts and shares take in part of that weight.", "The d shells of Ce and Y are wide enough to take in part of the neighbours' states, so their weight in the filled states and at the Fermi level can be too high.", "These states are calculated without spin–orbit coupling, which would split Ce 4f and Pb 6p.", "The remaining notes are on the crystal's structure and ground state.", "r²SCAN leaves the 4f electron of trivalent Ce at the Fermi level, which can make an insulator a metal. A partly filled 4f shell has several states in r²SCAN, and a calculation can end in one that is up to 0.1 eV per atom above the lowest.", "r²SCAN can give a metal moments that are too large, or that the real one lacks, and can choose the wrong order."], "caution": "The crystal's structure or ground state is in some doubt; see the notes after the results.", "structure": {"cell": {"a": 4.714, "b": 25.991, "c": 4.706}, "sites": [["Ce", "2a", 0, 0, 0], ["Y", "4i", 0, 0.1883, 0], ["Pb", "2c", 0.5, 0, 0.5], ["Pb", "4i", 0, 0.402, 0], ["Pb", "4j", 0, 0.0992, 0.5], ["Pb", "4j", 0, 0.2923, 0.5]], "relaxed_in": "r²SCAN", "starting_structure": "a calculated one from the Open Quantum Materials Database"}, "values": {"filled_shells": {"Ce 5d": {"electrons_per_atom": 2.2, "centre_eV": -2.58, "lower_mark_eV": -8.5, "upper_mark_eV": -0.5}, "Ce 4f": {"electrons_per_atom": 1.2, "centre_eV": -0.47, "lower_mark_eV": -1.3, "upper_mark_eV": -0.1}, "Y 4d": {"electrons_per_atom": 2.1, "centre_eV": -2.05, "lower_mark_eV": -7.6, "upper_mark_eV": -0.3}, "Pb 6s": {"electrons_per_atom": 1.6, "centre_eV": -8.53, "lower_mark_eV": -10.4, "upper_mark_eV": -4.4}, "Pb 6p": {"electrons_per_atom": 2.5, "centre_eV": -2.39, "lower_mark_eV": -6.8, "upper_mark_eV": -0.6}}, "states_at_the_fermi_level_per_eV_per_atom": 0.56, "mean_states_per_eV_per_atom_in_ranges_from_the_fermi_level": {"−1.5 to 0 eV": 0.64, "−0.3 to 0 eV": 0.58, "0 to 0.3 eV": 0.51, "0 to 1.5 eV": 1.04}, "shares_at_the_fermi_level_percent": {"Pb 6p": 46, "Y 4d": 21, "Ce 4f": 16, "Pb 6s": 7, "Ce 5d": 6, "the rest": 3}, "states_at_the_fermi_level_per_eV_per_atom_of_its_element": {"Ce 5d": 0.36, "Ce 4f": 0.89, "Y 4d": 0.6, "Pb 6s": 0.054, "Pb 6p": 0.37}}, "ground_state": {"method": "r²SCAN", "program": "our DFT code", "energy_above_hull_meV_per_atom": 0, "magnetic_order": "ferromagnetic", "kind_of_order_is_decided_in_this_method": false}, "notes_on_the_results": {"notes": ["Within 1.5 eV of the Fermi level the density of states, per eV and atom and averaged over about 0.1 eV, is highest (2.40) at the upper end of that range. Within 1.5 eV of the Fermi level it is lowest (0.48) at +0.15 eV.", "The remaining notes are on the crystal's structure and ground state.", "The magnetic order is undecided, since the lowest states are too close to rank with confidence."]}, "run_times": {"this_property": ["Our DFT code, r²SCAN single point with density of states (10 atoms, 8×8×8 k-mesh, 14×14×14 k-mesh for the density of states, spin-polarised): 11 min on 16 vCPUs (Intel Xeon)."]}}